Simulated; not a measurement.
{"formula": "CaAgP", "space_group": "P4/nmm", "property": "electric field gradients and quadrupole couplings", "method": {"name": "r²SCAN", "program": "dft", "known_error": "In our tests on 74 crystals, 83 quadrupole couplings of various elements lay typically 10% from the measured ones, and within 25% four times in five, though small ones can be far off."}, "notes": ["The gradients are for atoms at rest. Vzz is the tensor's principal value of largest size. A coupling is the size of eQVzz/h, for the isotope's tabulated quadrupole moment Q (Stone, IAEA, INDC(NDS)-0833, 2021)."], "values": {"sites": {"Ca": {"Vzz_1e21_V_per_m2": 0.97, "asymmetry": 0.0, "Vzz_axis": "along c (towards a neighbouring P)", "isotope": "43Ca", "quadrupole_coupling_size_MHz": 0.958, "highest_NQR_line_MHz": 0.205}, "Ag": {"Vzz_1e21_V_per_m2": -1.33, "asymmetry": 0.0}, "P": {"Vzz_1e21_V_per_m2": 4.62, "asymmetry": 0.0}}}, "structure": {"origin_choice": 2, "cell": {"a": 4.159, "c": 7.108}, "sites": [["Ca", "2c", 0.25, 0.25, 0.3336], ["Ag", "2a", 0.75, 0.25, 0], ["P", "2c", 0.25, 0.25, 0.7468]], "relaxed_in": "r²SCAN", "starting_structure": "a calculated one from the Alexandria database"}, "ground_state": {"method": "r²SCAN", "program": "dft", "energy_above_hull_meV_per_atom": 62, "magnetic_order": "none"}, "notes_on_the_results": {"notes": ["The remaining notes are on the crystal's structure and ground state.", "The crystal lies 62 meV per atom above another structure of this formula, a measured one (COD 7209300) in space group P-62m.", "At its size, the gap in r²SCAN is typically 20 to 40% too narrow, by our tests, and can be under half the real one."]}, "run_times": {"this_property": ["r²SCAN single point with electric field gradients (6 atoms, 294 k-points): 8 s on 4 vCPUs (Intel Xeon)."]}}